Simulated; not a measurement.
{"formula": "KCrO2", "space_group": "R-3m", "property": "Bader charges", "method": {"name": "r²SCAN+U (U = 1 eV on Cr), with Bader's analysis of the density", "program": "our DFT code", "known_error": "In our tests on over 100 crystals, our DFT code's and VASP's mean charges of an element differed by 0.01 e in the median, and by about 0.3 e at most, in perchlorates, where our DFT code's match a calculation with all the electrons."}, "notes": ["A Bader charge is not an oxidation state: in a salt it's usually smaller, and in an alloy it also counts how the atoms share the space.", "Our own script averages the atoms' charges, and gives any maximum of the density on a bond between two like atoms of a non-metal or metalloid to those atoms.", "The remaining notes are on the crystal's structure and ground state.", "In our tests on oxides, the gap in r²SCAN with a U missed measured ones by 0.5 eV on average, and was about as often too wide as too narrow.", "r²SCAN+U can choose the wrong magnetic order, or give one to a crystal that really has none."], "caution": "The crystal's structure or ground state is in some doubt; see the notes after the results.", "values": {"mean_charges_e": {"K": 0.81, "Cr": 1.82, "O": -1.32}, "mean_basin_volumes_Å3": {"K": 15.4, "Cr": 8.1, "O": 12.3}}, "structure": {"cell": {"a": 3.055, "c": 17.85}, "sites": [["K", "3a", 0, 0, 0], ["Cr", "3b", 0, 0, 0.5], ["O", "6c", 0, 0, 0.2236]], "relaxed_in": "r²SCAN+U (U = 1 eV on Cr)", "starting_structure": "a measured one from the Crystallography Open Database"}, "ground_state": {"method": "r²SCAN+U", "program": "our DFT code", "energy_above_hull_meV_per_atom": 0, "magnetic_order": "antiferromagnetic"}, "notes_on_the_results": {"notes": ["The remaining notes are on the crystal's structure and ground state.", "The lowest calculated mixture of competing phases rests on the fitted energy of Cr, with which that metal's compounds are usually off by 0.1 eV for each of its atoms, and seldom by over 0.3. Alloys and other metal-rich compounds of Cr are left out in r²SCAN+U, and one of them might lower the mixture."]}, "run_times": {"this_property": ["Our DFT code, r²SCAN+U single point with Bader charges (16 atoms, 400 k-points, spin-polarised): 30 s on 16 vCPUs (AMD EPYC)."]}}